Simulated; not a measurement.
{"formula": "Mg3GeN", "space_group": "Pm-3m", "property": "magnetic ordering temperature, exchange couplings and magnons", "method": {"name": "r²SCAN linear response, with a classical Monte Carlo", "program": "The DFT code and UppASD 6.0.2"}, "notes": ["The spins are turned slightly, with all the electrons free to relax, and the energy is mapped on E = −Σ J e·e over pairs of unit vectors, so a positive J favours parallel spins.", "The model leaves out anisotropy, which can hold a collinear order against a small gain.", "The Curie–Weiss temperature is much rougher than an ordering temperature, and can have the wrong sign where couplings compete.", "A coupling's neighbours are the number of such pairs that an atom of its first site has, on average."], "caution": "Some of these results are doubtful; see the notes after them.", "structure": {"cell": {"a": 4.238}, "sites": [["Mg", "3c", 0, 0.5, 0.5], ["Ge", "1a", 0, 0, 0], ["N", "1b", 0.5, 0.5, 0.5]], "relaxed_in": "r²SCAN", "starting_structure": "a calculated one from the Open Quantum Materials Database"}, "values": {"curie_temperature_K": null, "mean_field_temperature_K": null, "curie_weiss_temperature_K": 68, "model_keeps_the_order": false, "magnon_bandwidth_meV": null, "mean_spins_with_what_they_induce_μB": {"Ge": 0.32}, "chief_couplings": [{"pair": "Ge–Ge", "distance_Å": 4.24, "neighbours": 6, "J_meV": 4.73}, {"pair": "Ge–Ge", "distance_Å": 5.99, "neighbours": 12, "J_meV": -1.17}, {"pair": "Ge–Ge", "distance_Å": 7.34, "neighbours": 8, "J_meV": 0.76}, {"pair": "Ge–Ge", "distance_Å": 9.48, "neighbours": 24, "J_meV": 0.23}, {"pair": "Ge–Ge", "distance_Å": 12.71, "neighbours": 6, "J_meV": -1.17}, {"pair": "Ge–Ge", "distance_Å": 12.71, "neighbours": 24, "J_meV": 0.03}, {"pair": "Ge–Ge", "distance_Å": 13.4, "neighbours": 24, "J_meV": 0.28}, {"pair": "Ge–Ge", "distance_Å": 16.95, "neighbours": 6, "J_meV": -0.35}]}, "ground_state": {"method": "r²SCAN", "program": "dft", "energy_above_hull_meV_per_atom": 100, "magnetic_order": "ferromagnetic", "kind_of_order_is_decided_in_this_method": false}, "notes_on_the_results": {"notes": ["No d or f shell in it has a moment of over 0.25 μB, so the model takes the atoms with the largest moments for its spins. Such moments needn't act as rigid spins, so its temperatures may be far off.", "In this calculation it is a metal.", "All of one atom's couplings add up to: Ge +17.7 meV. The model fades them out between 12 and 24 Å, and each sum is of the faded ones, though the chief couplings are given whole. Couplings that aren't listed change these sums markedly.", "Cooled in UppASD, the model ends in a spiral or canted state, 0.93 meV per spin below this order. That gain is 9.5% of the cooled state's energy. In that state the Ge–Ge pairs at 12.71 Å that are parallel in this order have a mean cosine of +0.17, and the Ge–Ge pairs at 13.40 Å that are parallel in this order have a mean cosine of 0.00.", "In a classical Monte Carlo (UppASD) the cooled state orders at 38 K, against 74 K in mean field. Since that state isn't the collinear order that was calculated, neither of its temperatures is given as a value. Couplings from small turns may not hold so far from the calculated order, so they suggest only that turning some spins would lower it. Moments this small change their size as they turn, which the model leaves out, so the temperatures may be wrong by a factor of two or more.", "The response is on a k-mesh of 1,372 points, with a smearing of 0.1 eV.", "A metal's distant couplings converge slowly. In our test on 142 metals of up to 16 atoms, by the force theorem, a k-mesh 1.5 times as fine, with the couplings faded out by 36 Å, changed the mean-field temperature by a median 1%. It changed those stiffnesses and magnon speeds that we would give as values by a median 3%, and one in ten by over 14%, and it reversed the order's stability against small turns in 9 of the metals.", "The remaining notes are on the crystal's structure and ground state.", "The magnetic order is undecided, since the lowest states are too close to rank with confidence. DFT often gives a metal weak moments that the real one lacks, so this one's may not be real."]}, "run_times": {"this_property": ["r²SCAN single point (5 atoms, 256 k-points, spin-polarised, light settings): 5 s on 4 vCPUs (AMD EPYC).", "r²SCAN single point with exchange couplings (5 atoms, 1,372 k-points, spin-polarised): 2.9 min on 4 vCPUs (Intel Xeon).", "UppASD, classical Heisenberg Monte Carlo temperature scan with the model's ground state (1 spin and 375 couplings per cell, supercells of some thousands of spins): 3.5 min on 2 vCPUs (AMD EPYC).", "Together these used 19 vCPU-minutes."]}}